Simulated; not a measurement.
{"formula": "Sr2Ir2Zn", "space_group": "Immm", "property": "magnetic ground state among collinear orders", "method": {"name": "r²SCAN", "program": "dft", "known_error": "On metals with no moment on V to Ni or in an f shell in our tests, it told rightly whether a magnet has a net moment or is an antiferromagnet in 4 of 7, gave moments to 7 of 18 that have no magnetic order, and made weak magnets' moments several times too large. Its competing phases and elements may have used one too. Put on one zero, their energies agreed within 0.13 meV per atom in nine of ten, but about one magnetic run in fifty ended in another state."}, "notes": ["The moments are spins alone, and a site's is that within a sphere whose radius is about 0.4 of its atom's shortest bond.", "The values with spin–orbit coupling rest on a further run, with no atom moved and the spins started along c. All the others leave it out.", "The magnetic orders were compared without spin–orbit coupling, which is strong on Ir, and can change which is lowest."], "caution": "Some of these results are doubtful; see the notes after them.", "structure": {"cell": {"a": 4.42, "b": 5.356, "c": 9.619}, "sites": [["Sr", "4i", 0, 0, 0.3052], ["Ir", "4g", 0, 0.2609, 0], ["Zn", "2b", 0, 0.5, 0.5]], "relaxed_in": "r²SCAN", "starting_structure": "a calculated one from the Alexandria database"}, "values": {"magnetic_order": "ferromagnetic", "kind_of_order_is_decided_in_this_method": false, "net_moment_μB_per_formula_unit": 0.72, "magnetisation_T": 0.074, "site_moments_μB": {"Ir": 0.4}, "spin_polarisation_at_fermi_level_percent": -2, "with_spin_orbit": {"sizes_of_spin_moments_μB": {"Ir": 0.19}, "net_spin_moment_μB_per_formula_unit": 0.34}, "without_it_on_the_same_k_points": {"sizes_of_spin_moments_μB": {"Ir": 0.4}, "net_spin_moment_μB_per_formula_unit": 0.72}, "list_of_orders": [{"order": "parallel spins", "energy_meV_per_magnetic_atom": 0}, {"order": "spins opposed in all of the Ir–Ir pairs at 4.42 Å and half at 5.29 Å", "energy_meV_per_magnetic_atom": 1.9}, {"order": "spins opposed in none of the Ir–Ir pairs at 4.42 Å and all at 5.29 Å", "energy_meV_per_magnetic_atom": 3.6}, {"order": "no moments", "energy_meV_per_magnetic_atom": 17.3}]}, "ground_state": {"method": "r²SCAN", "program": "dft", "energy_above_hull_meV_per_atom": 14}, "notes_on_the_results": {"notes": ["By their coarse meshes of k-points, the list's energies can be several meV off.", "The polarisation is averaged over about 0.1 eV, and is negative since it favours the minority spin.", "The magnetic order is undecided, since the lowest states are too close to rank with confidence. One of them has opposed spins and no net moment, and the values are for another. DFT often gives a metal weak moments that the real one lacks, so this one's may not be real.", "This is the lowest state found from 11 collinear starts. The list's distances and energies, per Ir, are from rougher runs with fewer k-points, on the structure relaxed from parallel spins. With the two compared states relaxed and with the full k-points, the best other state lies 0.8 meV per Ir higher."]}}